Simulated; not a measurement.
{"formula": "GeO2", "space_group": "P3_121", "property": "vacancy", "of": {"defect": "Ge vacancy", "charge": 0}, "method": {"name": "r²SCAN supercell, relaxed in a fixed cell", "program": "dft", "known_error": "In 25 pure metals the vacancy's energy was 0.3 eV from the measured one on average and up to 1.1 eV off, and five vacancies other than O's in compounds with a gap were 0.2 to 1.1 eV too low; no alloy or metallic compound was checked, and of magnetic compounds only two oxides, whose O vacancies were 0.3 and 0.9 eV too high."}, "notes": ["It is in a supercell of 72 atoms that repeats every 10.0 Å.", "In the compound the chemical potential of Ge is at most its element's, and wherever it is lower, the vacancy costs less by as much.", "Only the neutral defect was calculated, though in a crystal with a gap a charged one may cost less.", "The remaining notes are on the crystal's structure and ground state.", "A real form can lie above another if it is made at high pressure or temperature. DFT can also misrank two forms, as r²SCAN puts rutile above anatase, and hcp Co above bcc.", "The gap in r²SCAN is typically 20 to 30% too narrow, by our tests."], "caution": "Some of these results are doubtful; see the notes after them.", "structure": {"cell": {"a": 4.988, "c": 5.676}, "sites": [["Ge", "3a", 0.4511, 0, "1/3"], ["O", "6c", 0.093, 0.6969, 0.4233]], "relaxed_in": "r²SCAN", "starting_structure": "a measured one from the Crystallography Open Database"}, "values": {"formation_energy_with_its_atom_put_in_its_element_eV": 10.56, "element_as": "Ge (space group Fd-3m)", "change_of_net_moment_muB": 0.0}, "ground_state": {"method": "r²SCAN", "program": "dft", "energy_above_hull_meV_per_atom": 58, "magnetic_order": "none"}, "notes_on_the_results": {"notes": ["With no atom moved, it would take 15.27 eV in a run without spin, and perhaps far less with spin.", "Relaxing moves the nearest atoms: 4 O by between 1.29 Å inwards and 1.05 Å outwards. That counts only the distance from the site, and the whole move is up to 1.91 Å. The distances that shorten by 0.4 Å or more, to under 3.6 Å, are 2 Ge–O from 3.40 to 1.92 Å, 1 O–O from 2.92 to 1.42 Å, 1 O–O from 2.79 to 1.45 Å, 1 Ge–Ge from 3.16 to 2.67 Å, 1 Ge–Ge from 4.33 to 3.20 Å, 1 Ge–Ge from 4.55 to 3.36 Å and 18 more, which may include new bonds. Further out, 1 Ge and 1 O move by 0.6 to 1.3 Å.", "The crystal's gap in r²SCAN is 4.22 eV, and the vacancy leaves 6.0 electrons in it, about 0.5 eV above the valence band, and 4.0 electrons in it, about 1.1 eV above the valence band, and 2.0 electrons in it, about 1.5 eV above the valence band. Further filled levels lie up to about 0.2 eV above the valence band.", "One Ge lies 7.6 Å away, about as far as the supercell reaches, yet its bond to one O, which is 6.6 Å from the defect, goes from 1.75 to 1.90 Å. So the distortion may be that of the defect and its copies together, and a lone one's may differ. A learned potential (PET-OMat) gave DFT its first guess. It also pushed the atoms around this vacancy to look for other minima, and the lowest that it reached in that way led DFT to the same energy as another starting structure. Six further starting structures for DFT had a new bond or two between the vacancy's anions. One of those gave the lowest form. Also relaxed: the same site from its first guess, 0.08 eV higher (its largest move is O's 1.56 Å, its shortest new contact is O–O at 1.47 Å and its highest filled level lies about 1.7 eV above the valence band); the same site from the undistorted crystal, 1.08 eV higher (its largest move is O's 0.81 Å, its shortest new contact is O–O at 1.48 Å and its highest filled level lies about 1.0 eV above the valence band); the same site from a starting structure with bonded anions, 1.35 eV higher (its largest move is O's 0.78 Å, its shortest new contact is O–O at 1.43 Å and its highest filled level lies about 0.8 eV above the valence band).", "The remaining notes are on the crystal's structure and ground state.", "The crystal lies 58 meV per atom above another structure of this formula, one from the Materials Project in space group P4_2/mnm."]}, "run_times": {"this_property": ["The learned potential PET-OMat, relaxations of a supercell with a vacancy (71 atoms, 1 defect position): 75 s on 16 vCPUs (Intel Xeon).", "r²SCAN relaxation in a fixed cell, 13 runs (9 k-points): from 39 s (71 atoms, 8 steps) to 2.5 min (71 atoms, 29 steps) on 16 vCPUs (AMD EPYC), summing to 18 min.", "r²SCAN relaxation in a fixed cell, 2 runs (71 atoms, 9 k-points): 6 s (16 steps) and 6 s (spin-polarised, 10 steps) on one H100 GPU.", "r²SCAN single point, 20 runs (71 atoms): from 31 s to 70 s (both of those: 9 k-points, spin-polarised) on 16 vCPUs (AMD EPYC), summing to 13 min.", "r²SCAN single point, 6 runs: from 3 s (9 atoms, 144 k-points) to 3.6 min (71 atoms, 9 k-points, spin-polarised) on 4 vCPUs, summing to 9.0 min.", "Together these used 9.1 vCPU-hours and 12 s of an H100.", "Its runs, timed or not, include those on the perfect crystal, but not any shared ones behind its element's energy."]}}